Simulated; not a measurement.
{"formula": "Ti2Ge3Si", "space_group": "C222_1", "property": "vacancy", "of": {"defect": "Ti vacancy", "site": ["Ti", "4b", 0, 0.2484, 0.25], "charge": 0}, "method": {"name": "r²SCAN supercell, relaxed in a fixed cell", "program": "dft", "known_error": "In 25 pure metals the vacancy's energy was 0.3 eV from the measured one on average and up to 1.1 eV off; no alloy or metallic compound was checked, and of magnetic compounds only two oxides, whose O vacancies were 0.3 and 0.9 eV too high."}, "notes": ["It is in a supercell of 48 atoms that repeats every 9.9 Å.", "In the compound the chemical potential of Ti is at most its element's, and wherever it is lower, the vacancy costs less by as much.", "An element's sites are numbered in the order in which the structure lists them."], "values": {"formation_energy_with_its_atom_put_in_its_element_eV": 3.39, "the_same_with_no_atom_moved_eV": 3.66, "element_as": "ω-Ti (space group P6/mmm, lower in r²SCAN than its usual form)", "change_of_net_moment_muB": 0.0}, "structure": {"cell": {"a": 4.967, "b": 8.526, "c": 8.701}, "sites": [["Ti", "4a", 0.2468, 0, 0], ["Ti", "4b", 0, 0.2484, 0.25], ["Ge", "4b", 0, 0.5824, 0.25], ["Ge", "8c", 0.2443, 0.1661, 0.5032], ["Si", "4b", 0, 0.9156, 0.25]], "relaxed_in": "r²SCAN", "starting_structure": "an ordered model of a disordered alloy, made by putting other elements into a structure from the Materials Project or the Crystallography Open Database and relaxing it with the learned potential PET-OMat"}, "ground_state": {"method": "r²SCAN", "program": "dft", "energy_above_hull_meV_per_atom": 77, "magnetic_order": "none"}, "notes_on_the_results": {"notes": ["Of the sites that DFT relaxed, the cheapest is Ti2.", "Relaxing moves the nearest atoms: 7 Ge by 0.01 to 0.14 Å inwards; 3 Si by 0.05 Å outwards on average.", "A learned potential (PET-OMat) gave DFT its first guesses, and found no other low minimum by pushing the atoms around this vacancy. Also relaxed: Ti1, 0.03 eV higher (its largest move is Ge's 0.15 Å)."]}, "run_times": {"this_property": ["The learned potential PET-OMat, relaxations of a supercell with a vacancy (47 atoms, 2 defect positions): 21 s on 16 vCPUs (AMD EPYC).", "r²SCAN relaxation in a fixed cell, 3 runs (3×3×3 k-mesh): from 38 s (48 atoms, 4 steps) to 53 s (47 atoms, 6 steps) on 16 vCPUs (AMD EPYC), summing to 2.2 min.", "r²SCAN single point, 9 runs: from 19 s (12 atoms, 864 k-points) to 2.8 min (47 atoms, 6×6×6 k-mesh) on 16 vCPUs (AMD EPYC), summing to 9.9 min.", "r²SCAN single point (12 atoms, 108 k-points): 12 s on 4 vCPUs (AMD EPYC).", "Together these used 3.3 vCPU-hours.", "Its runs, timed or not, include those on the perfect crystal, but not any shared ones behind its element's energy."]}}